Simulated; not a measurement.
{"formula": "Ru2FeAl", "space_group": "P4/mmm", "property": "relaxed structure and formation energy", "method": {"name": "r²SCAN", "program": "dft", "known_error": "On magnetic metals in our tests, it missed measured formation enthalpies by 0.08 eV per atom and volumes by 2% on average. Its competing phases and elements may have used any of our builds. Put on one zero, their energies agreed within 0.13 meV per atom in nine of ten, but about one magnetic run in fifty ended in another state."}, "notes": ["A learned potential took the relaxation's first steps, and DFT finished it. No distortion of lower symmetry was looked for, except any that an order of spins or orbitals brings, so the crystal may be unstable against one.", "The hull is built from a list of measured and predicted phases of these elements, in the same method. Most of those were relaxed by a learned potential and then loosely by DFT, which in a few left the potential's cell as it was.", "In our tests the cohesive energies of 22 transition metals missed by 0.4 eV per atom on average, and a compound carries its elements' errors in proportion.", "The states at the Fermi level are averaged over about 0.1 eV.", "The formation energy is relative to hcp Ru, ferromagnetic bcc Fe and fcc Al.", "r²SCAN puts the magnetic metals Cr, Fe and Co too low in energy beside many of their compounds, so one that has been made can seem unstable, most of all where that element is among its competing phases. In our tests, the formation energies of CoSb, Co₂P, Zr₂Co, HfCo₂, FeGe, FeSi and Cr₃Si lay about 0.1 to 0.2 eV per atom above measured ones, but those of Pt's alloys with Cr or Fe (CrPt₃, FePt, FePt₃ and Fe₃Pt) lay about as far below.", "r²SCAN can give a metal moments that are too large, or that the real one lacks, and can choose the wrong order."], "structure": {"cell": {"a": 4.194, "c": 2.961}, "sites": [["Ru", "2e", 0, 0.5, 0.5], ["Fe", "1a", 0, 0, 0], ["Al", "1c", 0.5, 0.5, 0]], "relaxed_in": "r²SCAN", "before_relaxation": {"source": "a calculated one from the Alexandria database", "space_group": "P4/mmm", "cell": {"a": 4.209, "c": 2.993}, "sites": [["Ru", "2e", 0, 0.5, 0.5], ["Fe", "1a", 0, 0, 0], ["Al", "1c", 0.5, 0.5, 0]]}}, "values": {"formation_energy_eV_per_atom": -0.381, "energy_above_hull_meV_per_atom": 8, "cohesive_energy_eV_per_atom": 5.59, "band_gap_eV": 0.0, "states_at_fermi_level_per_eV_per_atom": 0.66, "unenhanced_sommerfeld_coefficient_mJ_per_K2_per_mol_of_atoms": 1.54, "density_g_per_cm3": 9.08, "volume_Å3_per_atom": 13.02, "magnetic_order": "antiferromagnetic", "kind_of_order_is_decided_in_this_method": true, "net_moment_μB_per_formula_unit": 0.0, "dimensions_of_bonding": 3, "is_polar": false, "nearest_neighbours_Å": {"Ru–Al": 2.57, "Ru–Fe": 2.57}, "neighbours": {"Ru": "4 Fe at 2.57 Å, 4 Al at 2.57 Å and 6 Ru (2 at 2.96 and 4 at 2.97 Å)", "Fe": "8 Ru at 2.57 Å, 2 Fe at 2.96 Å and 4 Al at 2.97 Å", "Al": "8 Ru at 2.57 Å, 2 Al at 2.96 Å and 4 Fe at 2.97 Å"}, "lowest_mixture_of_other_formulas": [{"formula": "FeRu4Al3", "space_group": "P4/mmm", "share_of_atoms": 0.667, "formation_energy_eV_per_atom": -0.566, "structure_is_by_analogy": true}, {"formula": "Fe", "share_of_atoms": 0.167}, {"formula": "Ru", "share_of_atoms": 0.167}], "energy_above_that_mixture_meV_per_atom": -3}, "notes_on_the_results": {"notes": ["The crystal lies 8 meV per atom above another structure of this formula, one built by analogy with a form of Ru₂FeGa, in space group Fm-3m. That structure has a formation energy of −0.389 eV per atom and 13.1 Å³ per atom, and is listed with 4 atoms in its primitive cell. On its own mesh of k-points, that structure's gap is zero in r²SCAN."]}, "run_times": {"relaxation_and_ground_state": ["The learned potential PET-OMat, first guess at the structure, which DFT may not use (4 atoms): 8 s on 4 vCPUs (AMD EPYC).", "r²SCAN single point, 14 runs: from 6 s (4 atoms, 588 k-points, light settings) to 36 s (8 atoms, 864 k-points, spin-polarised) on 4 vCPUs (Intel Xeon), summing to 4.1 min.", "r²SCAN single point, 2 runs (spin-polarised): 18 s (8 atoms, 2,048 k-points) and 29 s (16 atoms, 1,024 k-points) on 16 vCPUs (AMD EPYC).", "r²SCAN relaxation (4 atoms, 700 k-points, spin-polarised, 4 steps): 10 s on 4 vCPUs (Intel Xeon).", "r²SCAN relaxation, 4 runs (spin-polarised): from 7 s (8 atoms, 392 k-points, 4 steps) to 32 s (8 atoms, 2,048 k-points, 5 steps) on 16 vCPUs (AMD EPYC), summing to 57 s.", "r²SCAN single point with band energies (16 atoms, 1,024 k-points, bands at 121 k-points, spin-polarised): 40 s on 16 vCPUs (AMD EPYC).", "Together these used 56 vCPU-minutes."]}}